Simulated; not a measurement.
{"formula": "Ba2CmMoO6", "space_group": "P-1", "property": "effective masses", "method": {"name": "r²SCAN+U without spin–orbit coupling or phonons, as the bare bands' conductivity masses, averaged over each edge's carriers at 300 K", "program": "The DFT code and BoltzTraP2 26.3.1", "known_error": "We have no test on magnets or on f bands, whose masses depend strongly on the functional and the U."}, "notes": ["A carrier's mass is the harmonic mean over directions.", "The distance to the next band is the least at one k-point, among the states within 0.1 eV of the edge.", "The moments are held in their order, which a real crystal may have lost at 300 K. Another order, even of nearly the same energy, can halve or double a heavy mass.", "Values are capped at 50 mₑ. A heavier mass is only rough, and the interpolation's noise can make it far too light.", "These masses can depend strongly on the U, and with the same U two codes differed by a quarter in one of our tests. Real carriers in such a crystal may hop as small polarons, which are left out.", "In reality an actinide's 5f bands are much changed by spin–orbit coupling and by correlation, which are left out, so the figures for any edge that is made of them are only a rough guide.", "The remaining notes are on the crystal's structure and ground state.", "Nearly all the compounds of Cm from which the hull is built are copies of like elements' compounds, so a missing competing phase is likelier than usual.", "The gap in r²SCAN+U may be too narrow, but a U on Mo or W can also open a gap in a crystal that is really a metal.", "r²SCAN+U can choose the wrong magnetic order, or give one to a crystal that really has none.", "With a U, an order of the d orbitals can distort a crystal far more than it really does."], "caution": "The crystal's structure or ground state is in some doubt; see the notes after the results.", "values": {"electron_mass_mₑ": 1.1, "electron_masses_by_direction_mₑ": {"at 3° from [110]": 0.62, "at 16° from the normal to the ab plane": 1.6, "at 17° from [1−10]": 1.9}, "electron_density_of_states_mass_mₑ": 2.0, "effective_density_of_conduction_states_at_300_K_per_cm3": 7e+19, "distance_to_the_next_conduction_band_of_its_spin_eV": 0.0, "hole_mass_mₑ": 2.2, "hole_masses_by_direction_mₑ": {"at 2° from [101]": 1.4, "along [011]": 1.6, "along [110]": "over 50"}, "hole_density_of_states_mass_mₑ": 3.1, "effective_density_of_valence_states_at_300_K_per_cm3": 1.4e+20, "distance_to_the_next_valence_band_of_its_spin_eV": 0.71}, "structure": {"cell": {"a": 5.973, "b": 5.991, "c": 6.013, "alpha": 119.08, "beta": 119.24, "gamma": 91.11}, "sites": [["Ba", "2i", 0.2484, 0.7448, 0.4954], ["Cm", "1a", 0, 0, 0], ["Mo", "1e", 0.5, 0.5, 0], ["O", "2i", 0.2293, 0.6964, 0.0035], ["O", "2i", 0.2756, 0.2827, 0.532], ["O", "2i", 0.3014, 0.2261, 0.9771]], "relaxed_in": "r²SCAN+U (U = 2.7 eV on Mo)", "starting_structure": "a calculated one, made by putting other elements into a structure from the Materials Project or the Crystallography Open Database, with its cell estimated from like compounds, by learned potentials and a fit to DFT's volumes"}, "ground_state": {"method": "r²SCAN+U", "program": "dft", "energy_above_hull_meV_per_atom": 0, "magnetic_order": "antiferromagnetic"}, "notes_on_the_results": {"notes": ["Holes: 1.41 mₑ at 2° from [101], 1.55 along [011] and 88 along [110], with a harmonic mean of 2.19. Their density-of-states mass, with all bands and valleys, is 3.15 mₑ. At the edge's own wavevector, the next band of its spin lies 0.86 eV lower. Among the states within 0.1 eV of the edge, that vertical distance falls to about 0.71 eV.", "The magnetic cell is twice as large as the crystal's primitive cell. That folds the bands, so the next band can be the same one, brought from another wavevector.", "The remaining notes are on the crystal's structure and ground state.", "The crystal's relaxation began in space group I4/m with 10 atoms in the primitive cell, and didn't keep that symmetry."]}, "run_times": {"this_property": ["r²SCAN+U single point with band energies, 5 runs (20 atoms, 144 k-points, spin-polarised): from 71 s (bands at 98 k-points) to 2.5 min (bands at 320 k-points) on 16 vCPUs, summing to 9.0 min.", "BoltzTraP2, band interpolation and Boltzmann transport (20 atoms, 6 bands, 630 irreducible k-points): 7 s on 4 vCPUs (Intel Xeon).", "Together these used 2.4 vCPU-hours."]}}